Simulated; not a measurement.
{"conductor": "Cu (fcc)", "space_group": "Fm-3m (225)", "shape": "a free-standing (111) film", "atoms_in_the_bare_cut's_repeat": "Cu9", "cover_on_the_upper_face": "O", "nominal_thickness_nm_at_r²SCAN's_lattice": 1.86, "series": ["The (111) films of Cu (fcc), with O on the upper face", "Covers on the 1.86 nm (111) film of Cu (fcc)"], "about": "The ballistic conductance counts the channels that are open along the current, with the atoms at rest. It's the most that this perfect periodic structure could pass, with ideal contacts, and isn't a resistivity: a real line conducts far less once it's longer than a mean free path, and roughness can scatter its surface's states most.", "method": "Plane-wave PAW DFT in VASP, in r²SCAN, PBEsol and RPBE, at 450 eV, with the datasets O and Cu, about 13 Å of vacuum and no dipole correction. The structure is r²SCAN's, and in PBEsol and RPBE it's scaled evenly to that method's own bulk volume, without being relaxed again. The self-consistent run, which gives the work function, has a Gaussian smearing of 0.06 eV, and k-points that span 96 Å or more. In its fixed potential we took the bands and their slopes at 198 k-points in r²SCAN. Our own script then continued each level linearly across its cell of that mesh, found the chemical potential at 300 K, and averaged the number of open channels over the electrons' energies. The bulk's values are calculated likewise, along the same direction. The nominal thickness is that of a layer that holds the conductor's atoms at the bulk's mean volume for an atom. The adsorption energy is over the bare film and half of a molecule of O2, at 0 K and with no zero-point energy, so a negative one binds. 1 fΩ m² is 10⁻¹⁵ Ω m², and one quantum is 77.5 µS.", "structure_found_by": "It's a flat cut through the crystal. It keeps r²SCAN's bulk lattice along its plane, in the shortest repeat. PBEsol relaxed all its atoms, both as cut and from a shaken start with no symmetry. The shaken one ended no lower, to within 5 meV, so r²SCAN then relaxed the other. Longer repeats and other packings weren't searched, so it needn't be the lowest form, and a real film might reconstruct or break up. One O atom in each 2 of those repeats was then set on the upper face at 6 places in turn, and the whole film was shaken and relaxed in PBEsol. Those ended up to 0.09 eV apart, and r²SCAN relaxed the lowest, in any symmetry that it nearly had and that cost it no energy. It did the same for the next that was over 0.02 eV higher, and this is the lower of the two. Other coverages, other orders and starts beneath the face weren't tried. The cover has one atom in every 2 repeats of the bare film, or 9.0 per nm². It's perfectly ordered, so it changes the bands but scatters nothing. Its atoms lie 2.5 Å apart, in rows that are 4.4 Å apart and run at 60° to [10-1] and 30° to [1-21]. r²SCAN's relaxation has 0.1 eV of smearing, and k-points that span 40 Å or more. With those it also tried a start with parallel moments and one with mixed signs. The cell is 0.010 eV lower with moments, so it was relaxed again with them, and the other methods start from those. Each method's final run also started from larger moments, whose state is taken, with no further relaxation, if it's over 3 meV lower. Another magnetic order may be lower still.", "tests": "Our sums gave free electrons' exact conductance within 1% in one, two and three dimensions, but they can miscount at a node or a small gap, usually upwards, unless the mesh there is very fine. Several metals' bulk conductances are within about 1% of those that a second code, our DFT code, gave by another method, and CoSi's and CuAl2's within 3%. A finer mesh moved most tested bulks' by at most about 1%. In seven films, of Cu, Ru, Mo, NiAl, MoP, CoSi and NbAs, a cutoff of 600 eV, 5 Å more vacuum, denser k-points or a finer mesh for the bands moved r²SCAN's conductance by at most 1.1%, its excess energy by 0.4% and its work function by 0.03 eV (0.7%). ", "lab_check": "The conductance hasn't been checked against measurements. The work functions missed our check, on 24 clean faces of ten elements, in films of 1.5 nm or more, against Derry, Kern and Worth's recommended values (as arXiv:1902.07811 quotes them). On average r²SCAN's were 0.28 eV (5.9%) off, PBEsol's 0.20 eV (4.2%) and RPBE's 0.41 eV (8.7%), mostly too low, where our mark was 5%. Their changes between faces were 38 to 43% off, against a mark of 35%, though about 89% had the right sign.", "doubts": ["Some of these results are doubtful; see the notes after them."], "results": {"r²SCAN": {"ballistic_conductance_along": {"[10-1]": {"in_quanta_of_2e2_over_h_per_nm_of_width": 19.6, "per_area_of_the_cross_section_per_fOhm_m2": 0.818, "the_bulk's_per_fOhm_m2": 1.17, "over_the_bulk's": 0.697, "over_the_bare_film's": 0.69, "quanta_with_the_chemical_potential_shifted_by_eV": {"-0.2": 19.1, "-0.1": 19.9, "+0.1": 18.9, "+0.2": 19.0}, "percent_in_the_up_spin": 51, "conductivity_over_the_bulk's_if_all_states_had_one_lifetime": 0.517}, "[1-21]": {"in_quanta_of_2e2_over_h_per_nm_of_width": 21.6, "per_area_of_the_cross_section_per_fOhm_m2": 0.902, "the_bulk's_per_fOhm_m2": 1.13, "over_the_bulk's": 0.799, "over_the_bare_film's": 0.819, "quanta_with_the_chemical_potential_shifted_by_eV": {"-0.2": 21.0, "-0.1": 21.9, "+0.1": 20.3, "+0.2": 20.5}, "percent_in_the_up_spin": 52, "conductivity_over_the_bulk's_if_all_states_had_one_lifetime": 0.609}}, "density_of_states_at_the_chemical_potential_per_eV_and_atom_of_the_conductor": 0.328, "the_bulk's_density_of_states": 0.282, "mean_of_the_two_faces'_work_functions_eV": 5.8, "adsorption_energy_eV_per_atom": -1.14, "moments_in_the_atoms'_spheres_muB": {"least": 0.0, "most": 0.29, "sum": 0.52}}, "PBEsol": {"lengths_scaled_by": 0.9966, "ballistic_conductance_along": {"[10-1]": {"in_quanta_of_2e2_over_h_per_nm_of_width": 20.1, "per_area_of_the_cross_section_per_fOhm_m2": 0.84, "the_bulk's_per_fOhm_m2": 1.18, "over_the_bulk's": 0.71, "over_the_bare_film's": 0.702, "quanta_with_the_chemical_potential_shifted_by_eV": {"-0.2": 19.2, "-0.1": 20.3, "+0.1": 19.8, "+0.2": 19.6}, "conductivity_over_the_bulk's_if_all_states_had_one_lifetime": 0.5}, "[1-21]": {"in_quanta_of_2e2_over_h_per_nm_of_width": 21.5, "per_area_of_the_cross_section_per_fOhm_m2": 0.901, "the_bulk's_per_fOhm_m2": 1.14, "over_the_bulk's": 0.792, "over_the_bare_film's": 0.811, "quanta_with_the_chemical_potential_shifted_by_eV": {"-0.2": 20.8, "-0.1": 21.6, "+0.1": 21.0, "+0.2": 21.2}, "conductivity_over_the_bulk's_if_all_states_had_one_lifetime": 0.587}}, "density_of_states_at_the_chemical_potential_per_eV_and_atom_of_the_conductor": 0.376, "the_bulk's_density_of_states": 0.295, "mean_of_the_two_faces'_work_functions_eV": 5.74, "adsorption_energy_eV_per_atom": -1.13, "moments_in_the_atoms'_spheres_muB": "none"}, "RPBE": {"lengths_scaled_by": 1.0272, "ballistic_conductance_along": {"[10-1]": {"in_quanta_of_2e2_over_h_per_nm_of_width": 19.5, "per_area_of_the_cross_section_per_fOhm_m2": 0.791, "the_bulk's_per_fOhm_m2": 1.12, "over_the_bulk's": 0.707, "over_the_bare_film's": 0.7, "quanta_with_the_chemical_potential_shifted_by_eV": {"-0.2": 18.4, "-0.1": 19.3, "+0.1": 18.5, "+0.2": 18.9}, "conductivity_over_the_bulk's_if_all_states_had_one_lifetime": 0.495}, "[1-21]": {"in_quanta_of_2e2_over_h_per_nm_of_width": 21.3, "per_area_of_the_cross_section_per_fOhm_m2": 0.863, "the_bulk's_per_fOhm_m2": 1.07, "over_the_bulk's": 0.804, "over_the_bare_film's": 0.822, "quanta_with_the_chemical_potential_shifted_by_eV": {"-0.2": 19.9, "-0.1": 20.9, "+0.1": 20.2, "+0.2": 21.2}, "conductivity_over_the_bulk's_if_all_states_had_one_lifetime": 0.59}}, "density_of_states_at_the_chemical_potential_per_eV_and_atom_of_the_conductor": 0.414, "the_bulk's_density_of_states": 0.309, "mean_of_the_two_faces'_work_functions_eV": 5.51, "adsorption_energy_eV_per_atom": -0.74, "moments_in_the_atoms'_spheres_muB": "none"}}, "agreement_on_the_conductance_per_area": {"[10-1]": {"range_across_methods_as_percent_of_their_mean": 6, "it_is": "below the bulk's in every method"}, "[1-21]": {"range_across_methods_as_percent_of_their_mean": 4, "it_is": "below the bulk's in every method"}}, "inside_the_film": {"about": "In r²SCAN. The shares of the conductance along [10-1] weigh each state by its projections on the atoms' spheres, which favour d orbitals.", "layers": 9, "spacings_of_the_top_layers_in_the_bulk_and_here_A": [[2.064, 2.101], [2.064, 2.062], [2.064, 2.07]], "the_cover": {"atoms_per_nm2": 9.0, "height_over_the_conductor's_highest_atom_A": 1.01, "bonds_within_1.25_times_its_shortest_A": {"Cu": [1.85, 1.86, 1.86]}, "percent_of_the_conductance": 3.9}, "percent_of_the_conductance_by_layer_from_the_top": [["Cu2", 9.1], ["Cu2", 9.7], ["Cu2", 10.9], ["Cu2", 11.1], ["Cu2", 11.0], ["Cu2", 11.1], ["Cu2", 11.2], ["Cu2", 10.9], ["Cu2", 11.2]]}, "structure_in_r²SCAN": {"repeat_A": [[3.7926, 2.1896, 0.0], [-1.2642, 2.1896, 0.0]], "currents'_directions": {"[10-1]": [1.0, 0.0, 0.0], "[1-21]": [0.0, -1.0, 0.0]}, "atoms_A": [["Cu", 2.529, 1.46, 7.5], ["Cu", 1.265, 0.73, 9.549], ["Cu", 0.0, 0.0, 11.61], ["Cu", 2.527, 1.459, 13.682], ["Cu", 1.265, 0.73, 15.75], ["Cu", -0.001, -0.001, 17.821], ["Cu", 2.523, 1.456, 19.89], ["Cu", 1.266, 0.731, 21.984], ["Cu", 0.016, 0.009, 23.964], ["Cu", 3.792, 3.649, 7.5], ["Cu", 2.529, 2.92, 9.547], ["Cu", 1.265, 2.19, 11.61], ["Cu", 3.792, 3.649, 13.679], ["Cu", 2.53, 2.92, 15.748], ["Cu", 1.265, 2.19, 17.819], ["Cu", 3.796, 3.651, 19.891], ["Cu", 2.526, 2.918, 21.921], ["Cu", 1.161, 2.13, 24.143], ["O", 2.584, 1.492, 25.152]], "their_moments_muB": [0.0, 0.0, 0.0, 0.0, 0.0, 0.0, 0.0, 0.0, 0.03, 0.0, 0.0, 0.0, 0.0, 0.0, 0.0, 0.0, 0.0, 0.2, 0.28]}, "notes_on_the_results": {"doubts": ["It has moments in r²SCAN, unlike the bulk in these runs. r²SCAN tends to overestimate a metal's moments, so they may be too large or spurious.", "The methods differ by over half on the largest moment, which is part of their spread."]}, "run_times": ["r²SCAN relaxation of a bulk crystal, in VASP (1 atoms): 18 s on 16 vCPUs (AMD EPYC).", "r²SCAN bands of a bulk crystal, in VASP (1 atoms): 175 s on 16 vCPUs (AMD EPYC).", "PBEsol relaxation of a bulk crystal, in VASP, 2 runs (1 atoms): 5 to 10 s each on 16 vCPUs (AMD EPYC).", "PBEsol bands of a bulk crystal, in VASP (1 atoms): 83 s on 16 vCPUs (AMD EPYC).", "RPBE relaxation of a bulk crystal, in VASP, 2 runs (1 atoms): 6 to 14 s each on 16 vCPUs (AMD EPYC).", "RPBE bands of a bulk crystal, in VASP (1 atoms): 78 s on 16 vCPUs (AMD EPYC).", "PBEsol relaxation of a film, in VASP, 10 runs (9 to 19 atoms): 70 to 3,985 s each on 16 vCPUs (AMD EPYC, Intel Xeon).", "r²SCAN relaxation of a film, in VASP, 5 runs (9 to 19 atoms): 496 to 3,987 s each on 16 vCPUs (AMD EPYC).", "r²SCAN single point of a film, in VASP, 8 runs (9 to 19 atoms): 190 to 8,478 s each on 16 vCPUs (AMD EPYC, Intel Xeon).", "r²SCAN bands of a film, in VASP, 2 runs (9 to 19 atoms): 557 to 12,514 s each on 16 vCPUs (AMD EPYC, Intel Xeon).", "r²SCAN single point of a bulk crystal, in VASP (1 atoms): 161 s on 16 vCPUs (AMD EPYC).", "PBEsol bands of a film, in VASP, 2 runs (9 to 19 atoms): 301 to 7,600 s each on 16 vCPUs (AMD EPYC).", "PBEsol single point of a bulk crystal, in VASP (1 atoms): 61 s on 16 vCPUs (AMD EPYC).", "RPBE bands of a film, in VASP, 2 runs (9 to 19 atoms): 341 to 9,418 s each on 16 vCPUs (AMD EPYC).", "RPBE single point of a bulk crystal, in VASP (1 atoms): 91 s on 16 vCPUs (AMD EPYC).", "r²SCAN relaxation of a film, in VASP, which ended unfinished (19 atoms): 3,304 s on 16 vCPUs (AMD EPYC).", "r²SCAN relaxation of a molecule, in VASP, 2 runs (2 atoms): 24 to 63 s each on 16 vCPUs (AMD EPYC).", "r²SCAN single point of a molecule, in VASP (2 atoms): 34 s on 16 vCPUs (AMD EPYC).", "PBEsol single point of a film, in VASP, 2 runs (9 to 19 atoms): 731 to 5,044 s each on 16 vCPUs (AMD EPYC).", "PBEsol relaxation of a molecule, in VASP, 2 runs (2 atoms): 14 to 30 s each on 16 vCPUs (AMD EPYC).", "PBEsol single point of a molecule, in VASP (2 atoms): 14 s on 16 vCPUs (AMD EPYC).", "RPBE single point of a film, in VASP, 2 runs (9 to 19 atoms): 739 to 4,714 s each on 16 vCPUs (AMD EPYC, Intel Xeon).", "RPBE relaxation of a molecule, in VASP, 2 runs (2 atoms): 17 to 28 s each on 16 vCPUs (AMD EPYC).", "RPBE single point of a molecule, in VASP (2 atoms): 13 s on 16 vCPUs (AMD EPYC)."]}